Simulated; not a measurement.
{"formula": "Y6PdGe2", "space_group": "P-62m", "property": "magnetic ground state among collinear orders", "method": {"name": "r²SCAN", "program": "dft", "known_error": "On metals with no moment on V to Ni or in an f shell in our tests, it told rightly whether a magnet has a net moment or is an antiferromagnet in 4 of 7, gave moments to 7 of 18 that have no magnetic order, and made weak magnets' moments several times too large. Its competing phases and elements may have used any of our builds. Put on one zero, their energies agreed within 0.13 meV per atom in nine of ten, but about one magnetic run in fifty ended in another state."}, "notes": ["The moments are spins alone, and a site's is that within a sphere whose radius is about 0.4 of its atom's shortest bond.", "A label such as Y1 counts that element's sites, in the structure's order.", "The polarisation is averaged over about 0.1 eV.", "r²SCAN can give a metal moments that are too large, or that the real one lacks, and can choose the wrong order."], "caution": "Some of these results are doubtful; see the notes after them.", "structure": {"cell": {"a": 8.007, "c": 4.192}, "sites": [["Y", "3f", 0.4074, 0, 0], ["Y", "3g", 0.7424, 0, 0.5], ["Pd", "1a", 0, 0, 0], ["Ge", "2d", "1/3", "2/3", 0.5]], "relaxed_in": "r²SCAN", "starting_structure": "a calculated one from the Open Quantum Materials Database"}, "values": {"magnetic_order": "ferromagnetic", "kind_of_order_is_decided_in_this_method": true, "net_moment_μB_per_formula_unit": 3.03, "magnetisation_T": 0.15, "site_moments_μB": {"Y1": 0.29, "Y2": 0.16, "Pd": 0.07, "Ge": -0.07}, "spin_polarisation_at_fermi_level_percent": 80, "list_of_orders": [{"order": "parallel spins", "energy_meV_per_magnetic_atom": 0}, {"order": "spins opposed in all of the Y1–Y2 pairs at 7.36 Å (0.2 μB on only 1/3 of the Y)", "energy_meV_per_magnetic_atom": 25}, {"order": "no moments", "energy_meV_per_magnetic_atom": 73}]}, "ground_state": {"method": "r²SCAN", "program": "dft", "energy_above_hull_meV_per_atom": 68}, "notes_on_the_results": {"notes": ["By their coarse meshes of k-points, the list's energies can be several meV off.", "This is the lowest state found from seven collinear starts. The list's distances and energies, per Y, are from rougher runs with fewer k-points, on the structure relaxed from parallel spins. With the two compared states relaxed and with the full k-points, the best other state lies 24 meV per Y higher."]}}